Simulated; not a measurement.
{"formula": "ScIrO4", "space_group": "P2_1/c", "property": "Raman spectrum", "method": {"name": "harmonic modes at Γ, from force constants by displacements in r²SCAN", "program": "The DFT code, with our own scripts for the modes and their symmetries", "known_error": "In our tests on 11 magnets with a gap, ten of them with a U, half of 62 measured Raman lines were met within 1.2%, and nine in ten within 3.8%."}, "notes": ["Only a few kinds of bond are examined in naming a mode's motion, so it may also stretch others.", "Scattering by magnons is left out.", "The values leave out spin–orbit coupling.", "The remaining notes are on the crystal's structure and ground state.", "The ground state's two gaps alone don't show whether spin–orbit coupling has inverted the bands.", "With spin–orbit coupling a gap in r²SCAN is usually too narrow, unless the bands are inverted, so it needn't be nearer the real one than the gap without.", "The magnetic orders were compared without spin–orbit coupling, which is strong on Ir, and can change which is lowest.", "r²SCAN can choose the wrong magnetic order, or give one to a crystal that really has none."], "caution": "The crystal's structure or ground state is in some doubt; see the notes after the results.", "values": {"lines_allowed_by_symmetry": 36, "strongest_line_cm-1": null, "strongest_line_percent_of_area": null, "strongest_line_efficiency_1e-9_per_cm_per_sr": null, "total_efficiency_1e-9_per_cm_per_sr": null, "lines": [{"frequency_cm-1": 86, "symmetry": "Bg", "kinetic_energy_and_motion": "Ir 71%, Sc 17%"}, {"frequency_cm-1": 97, "symmetry": "Ag", "kinetic_energy_and_motion": "Ir 55%, Sc 32%"}, {"frequency_cm-1": 115, "symmetry": "Ag", "kinetic_energy_and_motion": "Ir 62%, O 23%"}, {"frequency_cm-1": 127, "symmetry": "Bg", "kinetic_energy_and_motion": "Ir 49%, Sc 28%, O 22%"}, {"frequency_cm-1": 155, "symmetry": "Ag", "kinetic_energy_and_motion": "Ir 58%, Sc 32%"}, {"frequency_cm-1": 161, "symmetry": "Bg", "kinetic_energy_and_motion": "Ir 38%, O 34%, Sc 28%"}, {"frequency_cm-1": 178, "symmetry": "Ag", "kinetic_energy_and_motion": "Ir 67%, O 23%"}, {"frequency_cm-1": 192, "symmetry": "Bg", "kinetic_energy_and_motion": "Ir 48%, O 43%"}, {"frequency_cm-1": 213, "symmetry": "Ag", "kinetic_energy_and_motion": "Sc 81%"}, {"frequency_cm-1": 238, "symmetry": "Ag", "kinetic_energy_and_motion": "Sc 65%, O 27%"}, {"frequency_cm-1": 247, "symmetry": "Bg", "kinetic_energy_and_motion": "Sc 44%, O 33%, Ir 23%"}, {"frequency_cm-1": 251, "symmetry": "Bg", "kinetic_energy_and_motion": "Sc 42%, O 42%, Ir 15%"}, {"frequency_cm-1": 306, "symmetry": "Ag", "kinetic_energy_and_motion": "O 71%, Sc 26%"}, {"frequency_cm-1": 324, "symmetry": "Bg", "kinetic_energy_and_motion": "O 77%"}, {"frequency_cm-1": 329, "symmetry": "Ag", "kinetic_energy_and_motion": "O 90%"}, {"frequency_cm-1": 343, "symmetry": "Ag", "kinetic_energy_and_motion": "O 96%"}, {"frequency_cm-1": 356, "symmetry": "Bg", "kinetic_energy_and_motion": "Sc 75%; stretches Sc–O"}, {"frequency_cm-1": 380, "symmetry": "Bg", "kinetic_energy_and_motion": "O 69%, Sc 25%"}, {"frequency_cm-1": 402, "symmetry": "Bg", "kinetic_energy_and_motion": "O 93%"}, {"frequency_cm-1": 408, "symmetry": "Ag", "kinetic_energy_and_motion": "O 92%"}, {"frequency_cm-1": 421, "symmetry": "Ag", "kinetic_energy_and_motion": "O 91%; stretches Sc–O"}, {"frequency_cm-1": 434, "symmetry": "Ag", "kinetic_energy_and_motion": "O 88%; stretches Sc–O"}, {"frequency_cm-1": 453, "symmetry": "Bg", "kinetic_energy_and_motion": "O 92%; stretches Sc–O"}, {"frequency_cm-1": 455, "symmetry": "Bg", "kinetic_energy_and_motion": "O 95%"}, {"frequency_cm-1": 470, "symmetry": "Ag", "kinetic_energy_and_motion": "O 89%; stretches Sc–O"}, {"frequency_cm-1": 490, "symmetry": "Ag", "kinetic_energy_and_motion": "O 92%; stretches Sc–O"}, {"frequency_cm-1": 529, "symmetry": "Bg", "kinetic_energy_and_motion": "O 92%; stretches Sc–O and Ir–O"}, {"frequency_cm-1": 552, "symmetry": "Bg", "kinetic_energy_and_motion": "O 94%; stretches Ir–O"}, {"frequency_cm-1": 579, "symmetry": "Bg", "kinetic_energy_and_motion": "O 93%; stretches Sc–O and Ir–O"}, {"frequency_cm-1": 583, "symmetry": "Ag", "kinetic_energy_and_motion": "O 94%; stretches Ir–O and Sc–O"}, {"frequency_cm-1": 630, "symmetry": "Bg", "kinetic_energy_and_motion": "O 97%; stretches Ir–O"}, {"frequency_cm-1": 631, "symmetry": "Ag", "kinetic_energy_and_motion": "O 98%; stretches Ir–O"}, {"frequency_cm-1": 650, "symmetry": "Ag", "kinetic_energy_and_motion": "O 96%; stretches Ir–O"}, {"frequency_cm-1": 656, "symmetry": "Bg", "kinetic_energy_and_motion": "O 97%; stretches Ir–O and Sc–O"}, {"frequency_cm-1": 707, "symmetry": "Ag", "kinetic_energy_and_motion": "O 95%; stretches Ir–O"}, {"frequency_cm-1": 709, "symmetry": "Bg", "kinetic_energy_and_motion": "O 100%; stretches Ir–O"}], "optical_modes_by_where_symmetry_allows_them": {"Raman": "18Ag + 18Bg", "infrared": "17Au + 16Bu"}}, "structure": {"cell": {"a": 7.371, "b": 5.149, "c": 7.178, "beta": 100.23}, "sites": [["Sc", "4e", 0.1594, 0.241, 0.3578], ["Ir", "4e", 0.333, 0.7429, 0.1952], ["O", "4e", 0.0955, 0.5668, 0.1904], ["O", "4e", 0.2017, 0.0574, 0.1034], ["O", "4e", 0.3247, 0.5992, 0.9416], ["O", "4e", 0.4339, 0.0917, 0.8088]], "relaxed_in": "r²SCAN", "starting_structure": "a calculated one from the Alexandria database"}, "ground_state": {"method": "r²SCAN", "program": "dft", "energy_above_hull_meV_per_atom": 29, "magnetic_order": "antiferromagnetic"}, "notes_on_the_results": {"notes": ["The lines' areas aren't calculated. The DFT code gives a magnet's only in a GGA, and in PBEsol without a U this one has no gap, or almost none.", "A separate calculation of its harmonic spectrum, by frozen waves, found no imaginary mode at its own wavevectors.", "The remaining notes are on the crystal's structure and ground state.", "Without a U, the gap in r²SCAN of a compound with moments on an open d shell can be several times too narrow.", "By the formula's charges, its Ir has four 5d electrons, and in an octahedron spin–orbit coupling usually leaves such an ion with no moment (J = 0). So the real crystal may well have no moments on Ir, and no order of them. In our tests K₂OsBr₆ and Ba₂YIrO₆ kept their moments even with the coupling, though both are really non-magnetic (Warzanowski et al., doi:10.1103/PhysRevB.108.125120, 2023; and Hammerath et al., arXiv:1707.06027, 2017)."]}, "run_times": {"this_property": ["r²SCAN finite-difference Γ-point phonons with their ground state (24 atoms, 144 k-points, spin-polarised): 68 min on 16 vCPUs (Intel Xeon).", "PBEsol single point (24 atoms, 36 k-points, spin-polarised): 25 s on 4 vCPUs (Intel Xeon 6975P-C).", "Together these used 18 vCPU-hours."]}}